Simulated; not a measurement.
{"formula": "MgZnSeS", "space_group": "P3m1", "property": "quasiparticle band gap", "method": {"name": "G₀W₀ from r²SCAN, without phonons or spin–orbit coupling, but for the values that name the coupling", "program": "dft", "known_error": "In our tests on 44 semiconductors without heavy atoms, none an oxide, G₀W₀ from r²SCAN missed the measured band gap by 0.15 eV on average, and was more often too wide."}, "notes": ["For the gap with spin–orbit coupling, each band edge is moved as the coupling moves it in r²SCAN.", "Excitons absorb light below this gap: by some tens of meV in a covalent semiconductor, by up to several tenths of an eV in an oxide, and by 1 to 4 eV where molecular ions or separate groups, such as NO₂⁻ or VO₄³⁻, hold them.", "The DFT code gives the quasiparticle levels, and our own scripts extrapolate them in plane waves and k-points and interpolate them onto a denser mesh of k-points."], "structure": {"cell": {"a": 4.017, "c": 6.525}, "sites": [["Mg", "1a", 0, 0, 0], ["Zn", "1b", "1/3", "2/3", 0.4746], ["Se", "1a", 0, 0, 0.6025], ["S", "1b", "1/3", "2/3", 0.116]], "relaxed_in": "r²SCAN", "starting_structure": "a calculated one, made by putting other elements into a structure from the Materials Project or the Crystallography Open Database and relaxing it with the learned potential PET-OMat"}, "values": {"band_gap_eV": 3.64, "gap_type": "direct", "valence_top_at": "Γ", "conduction_bottom_at": "Γ", "least_direct_gap_eV": 3.64, "numerical_error_eV": 0.06, "quasiparticle_weight_at_valence_top": 0.79, "quasiparticle_weight_at_conduction_bottom": 0.82, "gap_between_the_same_states_in_r²SCAN_eV": 2.58, "gap_between_the_same_states_with_bare_exchange_eV": 9.2, "band_gap_with_spin_orbit_eV": 3.53, "least_direct_gap_with_spin_orbit_eV": 3.53}, "ground_state": {"method": "r²SCAN", "program": "dft", "energy_above_hull_meV_per_atom": 24, "band_gap_eV": 2.58, "magnetic_order": "none"}, "notes_on_the_results": {"notes": ["On 100 k-points, with the screening and the empty bands cut off at 100 eV, G₀W₀'s gap is an unconverged 3.57 eV. Extrapolating the mesh, from 48 and 100 points, changes that by +0.01 eV. Extrapolating the basis, by runs with harder PAW files and cutoffs of up to 400 eV on a coarser mesh, and by a remainder that is fitted to higher cutoffs in small cells, changes it by +0.06 eV. The numerical error is about ±0.06 eV, mostly from the basis."]}, "run_times": {"this_property": ["G₀W₀@r²SCAN quasiparticle energies with their ground state, 5 runs (4 atoms): from 6 s (2×2×2 k-mesh, 229 bands, 100 eV screening cutoff) to 50 s (100 k-points, 229 bands, 100 eV screening cutoff) on 4 vCPUs (Intel Xeon), summing to 1.9 min.", "G₀W₀@r²SCAN quasiparticle energies with their ground state (4 atoms, 2×2×2 k-mesh, 1,683 bands, 400 eV screening cutoff): 35 s on 16 vCPUs (Intel Xeon).", "r²SCAN single point with band energies (4 atoms, 144 k-points, bands at 17 k-points): 6 s on 4 vCPUs (Intel Xeon).", "r²SCAN+SOC single point with band energies (4 atoms, 144 k-points, with a search for the band edges over many further k-points): 4 s on 16 vCPUs (AMD EPYC).", "Together these used 19 vCPU-minutes."]}}